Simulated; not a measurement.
{"fragment": "SiH3SiH2", "formula": "Si2H5", "face": "Rh(100)", "about": "Part of a network of reactions for the thermal atomic layer deposition of Rh on itself. The slab was cut from the crystal at rev-vdW-DF2's lattice (a = 3.811 Å), and is 7.6 Å thick, with its lowest 60% of atoms held. In rev-vdW-DF2 its surface energy is 14% above that of the lowest face that was tried, (111). In rev-vdW-DF2's tests of this slab with Cl, CO and an adatom, a finer k-mesh than the energies' moved an energy of adsorption by up to 0.01 eV (0.6%), a wider cell (where the site was the same) by 0.007 eV (0.4%), and more held layers by 0.02 eV (1.1%), where the percentages are of those energies' mean size.", "method": "Plane-wave PAW DFT. rev-vdW-DF2 made the structures and vibrations, from starts that learned potentials proposed, and r²SCAN+rVV10, optB88-vdW and RPBE are single points on those structures. optB88-vdW is close kin to rev-vdW-DF2, so their agreement shows little, and RPBE has no dispersion, so it binds large fragments too weakly. A star marks what is adsorbed. Each fragment is alone in its cell on a clean face, where a film that grows is crowded and rough. Energies are electronic, with no zero-point energy unless they say so. The slab is Rh80, with its lowest 48 atoms held, in a cell of 1.16 nm² by 22.5 Å, with a dipole correction. Its k-mesh is 2×2 shifted for structures and 3×3 for energies, which are extrapolated from a Gaussian smearing of 0.2 eV. Each energy had a search for lower electronic states. rev-vdW-DF2's also tested for a magnet, and the other methods have spin only where it found one. Free molecules and solids were relaxed in rev-vdW-DF2 too, in cells and meshes of their own, and each method has one cutoff for them and the slab. Atoms count as bonded within 1.22 times the sum of their covalent radii plus 0.1 Å, and hollows of different stacking aren't told apart. Wavenumbers are with the slab held still, so by the reduced mass the stretch of a bond to one of its atoms is too low, by up to about half where that atom is much the lighter.", "search": "The learned potential PET-MAD relaxed 40 starts, which were made by docking it at random sites. Another learned potential relaxed 96 more starts. DFT relaxed 2 of the proposed structures.", "known_errors": ["Against 9 binding energies of H, O and small molecules on Ru, Rh and Ir, derived from measurements, the mean absolute error was 0.33 eV (29% of the mean size) in rev-vdW-DF2, 0.49 (43%) in r²SCAN+rVV10, 0.33 (29%) in optB88-vdW and 0.29 (25%) in RPBE. In rev-vdW-DF2, all of them were too strong. RPBE's error is mostly that of NH₃ and two alkanes, which it binds too weakly or not at all. In rev-vdW-DF2, 7 differences between them of over 0.2 eV (0.61 on average) were 25% off, and 100% had the right sign. So rev-vdW-DF2 missed our pass mark (0.2 eV and 25%, with differences under 50% off and 85% right in sign). Trends between faces are barely tested. No measured case had a halogen, a precursor or a large ligand, or was on Mo or a compound.", "A random 75 early fragments were searched again, about three times as hard and from another seed. In rev-vdW-DF2 that found a state over 0.1 eV lower (3% of a mean formation energy) in 6 of them, by at most 0.8 eV. The larger ones among them had had about 50 to 65 starts on PET-MAD, where later ones have 112."], "first_starts_that_became_something_else_on_PET-MAD": {"SiH3Si* + 2 H*": 14, "SiH* + 4 H* + Si*": 10, "SiHSi* + 4 H*": 7, "SiHSiH* + 3 H*": 6, "others": 3}, "outcome": "No minimum was found in which it stays whole. In rev-vdW-DF2 the lowest of its starts relaxed to SiHSi* + 4 H*.", "run_times": ["a search for a fragment's poses with the learned potential PET-MAD (87 atoms): 247 s on 16 vCPUs (AMD EPYC).", "relaxations with a learned potential, and not DFT (87 atoms): 7 s on one shared H100.", "rev-vdW-DF2 relaxation of a slab, 3 runs (80 to 87 atoms): 67 to 996 s each on 16 vCPUs (AMD EPYC, Intel Xeon).", "rev-vdW-DF2 single point on a slab, with a search for lower electronic states, 2 runs (80 atoms): 26 to 531 s each on 16 vCPUs (AMD EPYC).", "r²SCAN+rVV10 single point on a slab, with a search for lower electronic states (80 atoms): 309 s on 16 vCPUs (Intel Xeon).", "optB88-vdW single point on a slab, with a search for lower electronic states (80 atoms): 98 s on 16 vCPUs (Intel Xeon).", "RPBE single point on a slab, with a search for lower electronic states (80 atoms): 41 s on 16 vCPUs (Intel Xeon)."]}